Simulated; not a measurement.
{"material": "amorphous As₃₀S₇₀", "nominal_atomic_percent": {"As": 30.0, "S": 70.0}, "how_its_cells_were_made": "A learned potential (a NEP) cooled 6 melts of about 100 atoms (starting temperature 1200 K) at 0.7 K/ps, under 0.3 GPa, and another, PET-MAD, annealed them. VASP, in r²SCAN+rVV10 without spin, then relaxed each glass's atoms and volume at 0 K. The melts were cooled under a load, which was chosen to bring six trial glasses near their measured densities. So fast a quench leaves more disorder than a real glass has, and the composition may really crystallise or unmix.", "cell": "Number 6 of 6. One cell's values scatter about the glass's.", "atoms_in_the_cell": {"As": 30, "S": 70}, "structure": {"method": "A learned potential's quench, last relaxed in r²SCAN+rVV10 by our DFT code.", "cubic_cell_side_angstrom": 13.978, "positions_angstrom": {"As": [[13.39, 3.52, 11.13], [0.11, 13.88, 10.14], [0.49, 10.98, 13.21], [12.88, 3.31, 1.0], [5.3, 12.87, 2.44], [12.71, 10.91, 10.4], [13.63, 13.94, 1.53], [2.42, 1.09, 0.34], [3.24, 8.29, 11.79], [9.03, 12.44, 10.61], [1.59, 12.41, 6.22], [3.19, 2.25, 10.29], [11.27, 10.64, 1.75], [6.1, 12.31, 9.32], [6.07, 9.0, 10.45], [7.16, 11.59, 0.19], [10.38, 1.76, 11.25], [6.04, 5.3, 1.97], [7.07, 2.17, 9.65], [10.9, 7.47, 3.06], [11.38, 1.62, 4.41], [1.76, 9.84, 4.34], [10.4, 7.93, 6.08], [8.88, 12.7, 5.71], [11.88, 12.08, 4.66], [9.46, 5.96, 8.77], [8.89, 6.1, 0.86], [3.0, 4.34, 1.04], [5.11, 2.06, 3.47], [4.35, 3.04, 6.39]], "S": [[1.27, 1.3, 2.34], [6.65, 0.4, 3.49], [2.89, 6.15, 11.02], [11.82, 1.33, 1.25], [9.62, 9.37, 2.59], [12.3, 8.95, 0.58], [3.44, 0.23, 11.41], [2.07, 12.05, 4.01], [3.27, 10.37, 1.31], [10.67, 8.42, 11.71], [4.6, 7.7, 4.56], [3.89, 8.37, 1.19], [8.89, 0.97, 6.28], [11.29, 6.39, 7.47], [10.0, 0.26, 9.58], [10.42, 11.44, 13.72], [2.78, 11.17, 13.46], [0.3, 9.38, 0.86], [6.98, 13.24, 11.22], [8.41, 2.92, 11.32], [9.05, 12.91, 0.18], [3.48, 11.6, 7.27], [12.71, 5.34, 12.36], [12.12, 9.16, 9.05], [13.66, 12.16, 8.76], [12.84, 3.41, 4.36], [7.02, 3.95, 8.18], [7.75, 7.27, 7.9], [0.66, 1.55, 8.59], [6.8, 11.19, 2.43], [8.94, 4.12, 7.5], [7.91, 4.13, 1.37], [10.85, 1.42, 6.6], [5.71, 13.31, 0.23], [10.79, 12.03, 6.67], [5.41, 7.97, 12.35], [8.84, 8.2, 12.54], [0.75, 10.31, 6.38], [12.24, 8.22, 4.78], [6.5, 6.96, 9.51], [11.4, 4.22, 13.49], [4.04, 9.67, 4.66], [10.21, 9.04, 9.72], [8.17, 11.6, 8.66], [2.71, 4.49, 5.67], [0.59, 0.22, 13.38], [5.21, 3.16, 10.58], [2.47, 7.19, 2.13], [9.99, 12.86, 3.68], [2.19, 12.96, 10.36], [2.93, 6.09, 6.94], [6.13, 3.38, 4.96], [5.73, 0.04, 7.82], [9.41, 6.58, 4.51], [7.12, 7.27, 1.65], [11.55, 3.15, 9.84], [4.75, 6.94, 6.46], [0.45, 4.74, 9.44], [11.93, 4.37, 2.79], [0.46, 9.75, 11.31], [3.89, 9.39, 9.9], [5.15, 12.47, 6.53], [3.53, 1.43, 5.01], [0.92, 6.5, 10.3], [2.66, 1.29, 8.23], [2.2, 3.15, 13.3], [1.53, 6.08, 0.68], [8.41, 6.17, 12.59], [4.86, 5.09, 0.03], [13.09, 0.08, 4.54]]}}, "density": {"method": "The volume that VASP's r²SCAN+rVV10 gave after the learned potential's quench.", "known_error": "It was about 4% under the measured density in 32 chalcogenide glasses and films.", "g_per_cm3": 2.73}, "thermal_conductivity": {"method": "Calculated by the harmonic theory of Allen and Feldman, in r²SCAN+rVV10 without spin, by our plane-wave PAW DFT code. That relaxed the cell's atoms again at its volume, to 0.003 eV/Å, and found its force constants by perturbation theory, at 300 eV and Γ. They were interpolated to 4×4×4 wavevectors, with the long-ranged forces of the Born charges. A mode's diffusivity sums its couplings to the others by the heat flux, and we gave that sum's delta function a Gaussian's standard deviation of 0.57 meV, which is four spacings of the lower half of the modes. The modes have Bose–Einstein statistics, and the structure is frozen at every temperature. Anharmonicity, the long free paths of sound waves, any electrons' heat and a film's interfaces are left out.", "known_error": "It usually reads low, and it failed its check on changes. For about 35 chalcogenide glasses and films at room temperature, it gave a median of about 0.75 of the measured value, and 0.6 to 1.15 for eight in ten. Most bulk selenides read about 0.7, as did Ge₂Sb₂Te₅, the best-measured film, while one laboratory's films and two Te-rich glasses mostly read high. It followed the changes among bulk Ge–Ga–Se glasses, but among like tellurides it did worse than assuming none. Other temperatures are unchecked, and many such glasses soften or crystallise below 600 K.", "cautions": ["Some of these results are doubtful; see the notes after them."], "at_300_k_w_per_m_k": 0.178, "along_x_y_and_z_at_300_k_w_per_m_k": [0.191, 0.178, 0.165], "by_temperature_w_per_m_k": {"100 K": 0.151, "150 K": 0.164, "200 K": 0.171, "250 K": 0.175, "300 K": 0.178, "400 K": 0.18, "500 K": 0.181, "600 K": 0.182}, "notes_on_the_results": {"cautions": ["In this cell, some interpolated modes away from Γ are imaginary, and are left out."]}}, "dielectric_response": {"method": "Perturbation theory in r²SCAN+rVV10 by our DFT code, on one shifted k-point, with the ions' part from the harmonic modes at Γ. One soft mode can dominate that part in a cell.", "known_error": "These weren't checked against measurements, and defect levels in a quenched cell's gap can inflate them. In 99 chalcogenide cells the electronic constant was a median 6% above that of a method in VASP, and the static one 9%.", "electronic_dielectric_constant": 5.46, "static_dielectric_constant": 7.09, "mean_born_charges_e": {"As": 1.8, "S": -0.77}}, "run_times": ["r²SCAN+rVV10 relaxation, perturbation theory with a field and Allen–Feldman sums in our DFT code (100 atoms): 586 s on 16 vCPUs (AMD EPYC)."]}